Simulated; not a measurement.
{"material": "Sn on CdTe(001)", "family": "semiconductors under one contact", "design": {"semiconductor": "CdTe", "face": "(001)", "contact": "Sn"}, "name": "Sn on CdTe(001)", "semiconductor": "CdTe", "semiconductor_face": "(001)", "contact": "Sn", "contact_structure": "white tin", "contact_space_group": "I4_1/amd", "spin": "none, so any magnetic order is left out", "terminating_element": null, "segregated_element": null, "method": "Periodic cells of alternating semiconductor and contact, each with two interfaces and its own orientation of the contact, which takes the strain. The learned potential PET-MAD chose each cell's endings and arrangement. Our DFT code then relaxed all but the semiconductor's middle in r²SCAN (PAW, 480 eV). A barrier joins r²SCAN's Fermi level to the bulk's HSE06 band edges through the electrostatic potential in that middle, with spin–orbit coupling in the valence edge. It and the interface energy are means of the cell's two interfaces. The interface energy is against the bulk semiconductor and the strained contact, whose strain energy is the learned potential's, at the chemical potentials given, which are in the middle of any range that is left free, and against the pure element for any added atoms. That with no reservoir has each cell at the potentials that favour it least, of those that the two crystals allow. A relaxation has settled once its forces are under 0.12 eV/Å and the next step promises under 0.03 eV, or once they are under 0.35 eV/Å and two steps have gained under 0.03 eV.", "check_against_measurements": {"summary": "The calculated electron barriers were compared with 84 published values, for cleanly laid metals and a few silicides on 16 semiconductors, and their difference between two semiconductors under one contact was 0.42 eV off (root mean square), or 0.38 eV without two partly finished cases. Diamond, SiC, GaN and ZnO were then set aside, as their barriers had been 0.6 to 1.2 eV off in separate checks of changing the contact, and on the other eleven it was 0.30 eV off, against 0.58 eV for predicting none, with barriers that were 0.16 eV too low on average, and nearly 0.4 eV on ZnS, ZnTe and CdTe. The difference between two contacts on one III–V crystal was worse than predicting none, and so was that between two nitrides or other such compounds on Si or Ge. On Ge, counting a later comparison, six of the seven contacts that were calculated under 0.35 eV measure 0.49 to 0.60. The ordered alloys, InAs, GaSb, AlSb, AlP, BP, BAs, BeTe, CdSe, the polar faces of CdS, compound contacts on any of these but Si and Ge, hole barriers, interface energies and the effect of changing the face are unchecked.", "properties": {"electron barrier": {"bar": "missed, with an error in a change of 0.42 eV, against a bar of 0.40 and 1.50 for predicting no change, once two partly finished cases are counted", "least_change_taken_as_resolved": "0.45 eV"}}, "failed": {"a barrier's change between two contacts on one III–V crystal": "an error in a change of 0.22 eV, against a bar of 0.40 and 0.17 for predicting no change", "a barrier's change between two nitrides or other such compounds on Si or Ge": "an error in a change of 0.36 eV, against a bar of 0.40 and 0.26 for predicting no change"}}, "notes": ["every interface is clean and at 0 K; the search lets the outer 3 to 4 Å of each crystal mix, which for a reactive metal can take up most or all of the contact, as that may be only 11 Å thick", "the search is short and can miss the lowest arrangement, and the barriers have no image lowering or band bending", "the k-mesh is shifted to leave out the zone's centre, so states at a band's very edge aren't sampled; a negative barrier means that the Fermi level lies in the band, and its size is rough", "VASP supplied the band edges' small steps from the k-mesh to the true extrema, and the spin–orbit shift"], "caution": "Some of these results are doubtful; see the notes after them.", "electron_barrier_eV": 0.37, "hole_barrier_eV": 0.87, "hse06_band_gap_eV": 1.24, "interface_energy_J_per_m2": 0.5, "interface_energy_with_no_reservoir_J_per_m2": 0.71, "values_are": "means over the cells", "cells_without_a_result": 0, "barrier_standard_error_eV": 0.08, "barrier_standard_error_is": "from the 0.14 eV by which such a contact's cells usually scatter", "chemical_potentials_against_the_elements_eV": {"Cd": -0.57, "Te": -0.57, "Sn": 0.0}, "cells": [{"contact_face": "(110)", "contact_strains_percent": [3.0, -1.5], "area_angstrom2": 107.6, "formula": "Cd35Sn59Te40", "electron_barrier_eV": 0.31, "hole_barrier_eV": 0.93, "interface_energy_J_per_m2": 0.49, "k_mesh": [4, 2, 1], "largest_force_eV_per_angstrom": 0.039, "relaxation_settled": true, "thickest_mixed_layer_angstrom": 0.0, "contact_atoms": 59, "contact_atoms_over_3.6_angstrom_from_the_semiconductors": 49, "structure_from_the_learned_potential": {"lattice_angstrom": [[4.639, 4.639, 0.0], [-13.917, 9.278, 0.0], [2.715, -4.133, 41.267]], "species": ["Sn", "Sn", "Sn", "Sn", "Sn", "Sn", "Sn", "Sn", "Sn", "Sn", "Sn", "Sn", "Sn", "Te", "Te", "Te", "Te", "Te", "Cd", "Cd", "Cd", "Cd", "Cd", "Te", "Te", "Te", "Te", "Te", "Cd", "Cd", "Cd", "Cd", "Cd", "Te", "Te", "Te", "Te", "Te", "Cd", "Cd", "Cd", "Cd", "Cd", "Te", "Te", "Te", "Te", "Te", "Cd", "Cd", "Cd", "Cd", "Cd", "Te", "Te", "Te", "Te", "Te", "Cd", "Cd", "Cd", "Cd", "Cd", "Te", "Te", "Te", "Te", "Te", "Cd", "Cd", "Cd", "Cd", "Cd", "Te", "Te", "Te", "Te", "Te", "Cd", "Cd", "Cd", "Cd", "Cd", "Te", "Te", "Te", "Te", "Te", "Sn", "Sn", "Sn", "Sn", "Sn", "Sn", "Sn", "Sn", "Sn", "Sn", "Sn", "Sn", "Sn", "Sn", "Sn", "Sn", "Sn", "Sn", "Sn", "Sn", "Sn", "Sn", "Sn", "Sn", "Sn", "Sn", "Sn", "Sn", "Sn", "Sn", "Sn", "Sn", "Sn", "Sn", "Sn", "Sn", "Sn", "Sn", "Sn", "Sn", "Sn", "Sn", "Sn", "Sn", "Sn", "Sn"], "cartesian_positions_angstrom": [[-7.51, 4.921, -15.852], [-1.463, 4.184, -15.703], [-11.407, 11.775, -15.491], [-6.275, 11.913, -15.312], [0.161, 6.512, -14.969], [-13.948, 9.296, -15.313], [-8.73, 9.292, -15.346], [-4.501, 7.263, -14.924], [-2.177, 6.932, -13.213], [-7.189, 7.107, -13.703], [-8.327, 11.594, -13.218], [-1.796, 2.117, -13.517], [1.243, 2.259, -12.862], [-6.892, 4.723, -11.573], [-11.587, 9.221, -11.481], [-2.294, 4.553, -11.51], [-6.913, 9.367, -11.556], [2.351, 4.565, -11.362], [-4.601, 9.305, -9.897], [-9.162, 9.277, -9.85], [-0.009, 4.67, -9.772], [-4.624, 4.659, -9.833], [-9.196, 13.848, -9.724], [-4.629, 6.994, -8.24], [-0.018, 2.315, -8.187], [-9.25, 6.956, -8.224], [-0.016, 6.997, -8.186], [-9.264, 11.534, -8.14], [-6.91, 11.595, -6.541], [-2.342, 6.961, -6.541], [-6.938, 6.961, -6.554], [2.302, 2.318, -6.537], [-2.329, 2.318, -6.536], [-11.598, 9.278, -4.92], [-2.32, 9.278, -4.92], [-6.959, 9.278, -4.92], [2.32, 4.639, -4.92], [-2.32, 4.639, -4.92], [-4.639, 9.278, -3.28], [0.0, 4.639, -3.28], [-4.639, 4.639, -3.28], [-9.278, 9.278, -3.28], [0.0, 0.0, -3.28], [-9.278, 6.959, -1.64], [0.0, 6.959, -1.64], [-4.639, 6.959, -1.64], [-9.278, 11.598, -1.64], [0.0, 2.32, -1.64], [-2.32, 6.959, 0.0], [2.32, 2.32, 0.0], [-2.32, 2.32, 0.0], [-6.959, 6.959, 0.0], [-6.959, 11.598, 0.0], [-2.32, 9.278, 1.64], [2.32, 4.639, 1.64], [-2.32, 4.639, 1.64], [-6.959, 9.278, 1.64], [-11.598, 9.278, 1.64], [0.0, 4.639, 3.28], [-9.278, 9.278, 3.28], [0.0, 0.0, 3.28], [-4.639, 4.639, 3.28], [-4.639, 9.278, 3.28], [0.0, 6.959, 4.92], [-9.278, 11.598, 4.92], [0.0, 2.32, 4.92], [-4.639, 6.959, 4.92], [-9.278, 6.959, 4.92], [2.315, 2.302, 6.57], [-6.952, 6.952, 6.553], [-6.958, 11.63, 6.546], [-2.307, 2.303, 6.527], [-2.325, 6.958, 6.533], [-6.989, 9.296, 8.182], [-11.623, 9.268, 8.257], [2.27, 4.655, 8.196], [-2.3, 4.627, 8.151], [-2.306, 9.26, 8.188], [-9.358, 13.858, 9.842], [-9.269, 9.319, 9.865], [-4.658, 9.337, 9.77], [-0.042, 4.81, 9.851], [-4.593, 4.43, 9.774], [-9.287, 11.598, 11.568], [-0.131, 2.402, 11.392], [-4.529, 6.874, 11.283], [-9.215, 6.948, 11.528], [0.115, 6.986, 11.687], [-6.812, 6.199, 12.976], [-11.743, 11.517, 13.128], [-2.24, 7.796, 13.198], [-1.135, 4.009, 13.933], [-13.024, 9.134, 14.45], [-6.226, 9.568, 13.505], [-10.649, 9.778, 15.976], [1.433, 4.187, 15.378], [-1.234, 1.654, 15.602], [-2.918, 5.934, 15.539], [-6.944, 7.535, 15.69], [-5.056, 3.865, 15.729], [-8.158, 10.962, 15.14], [-4.518, 10.115, 15.823], [-11.166, 12.072, 17.674], [-13.674, 9.566, 17.798], [1.038, 6.732, 17.605], [-3.026, 8.234, 17.508], [-7.1, 10.41, 17.851], [-1.178, 4.507, 17.596], [-5.428, 6.124, 17.774], [-9.35, 7.861, 17.674], [-1.372, 6.993, 19.735], [-3.679, 4.582, 19.693], [-7.781, 6.389, 19.766], [-11.757, 8.238, 19.7], [2.563, 5.419, 19.915], [-5.366, 8.851, 19.719], [-9.616, 10.466, 19.848], [0.446, 2.901, 19.592], [-9.595, 12.913, 21.658], [-12.217, 10.798, 22.022], [-2.176, 3.065, 21.901], [-6.388, 4.659, 21.794], [-5.857, 11.264, 21.881], [-0.023, 5.227, 21.814], [-3.946, 6.97, 21.629], [-7.92, 8.777, 21.658], [-4.622, 3.411, 23.805], [-2.734, 5.703, 24.037], [-6.146, 7.482, 23.809], [-10.235, 9.221, 23.779], [-0.844, 1.495, 24.088], [-4.022, 9.94, 23.875], [-8.129, 11.44, 23.908], [1.903, 3.916, 23.948]]}, "structure_relaxed_in_r2scan": {"lattice_angstrom": [[4.639, 4.639, 0.0], [-13.917, 9.278, 0.0], [2.683, -4.264, 41.337]], "species": ["Sn", "Sn", "Sn", "Sn", "Sn", "Sn", "Sn", "Sn", "Sn", "Sn", "Sn", "Sn", "Sn", "Te", "Te", "Te", "Te", "Te", "Cd", "Cd", "Cd", "Cd", "Cd", "Te", "Te", "Te", "Te", "Te", "Cd", "Cd", "Cd", "Cd", "Cd", "Te", "Te", "Te", "Te", "Te", "Cd", "Cd", "Cd", "Cd", "Cd", "Te", "Te", "Te", "Te", "Te", "Cd", "Cd", "Cd", "Cd", "Cd", "Te", "Te", "Te", "Te", "Te", "Cd", "Cd", "Cd", "Cd", "Cd", "Te", "Te", "Te", "Te", "Te", "Cd", "Cd", "Cd", "Cd", "Cd", "Te", "Te", "Te", "Te", "Te", "Cd", "Cd", "Cd", "Cd", "Cd", "Te", "Te", "Te", "Te", "Te", "Sn", "Sn", "Sn", "Sn", "Sn", "Sn", "Sn", "Sn", "Sn", "Sn", "Sn", "Sn", "Sn", "Sn", "Sn", "Sn", "Sn", "Sn", "Sn", "Sn", "Sn", "Sn", "Sn", "Sn", "Sn", "Sn", "Sn", "Sn", "Sn", "Sn", "Sn", "Sn", "Sn", "Sn", "Sn", "Sn", "Sn", "Sn", "Sn", "Sn", "Sn", "Sn", "Sn", "Sn", "Sn", "Sn"], "cartesian_positions_angstrom": [[-7.421, 5.002, -15.768], [-1.538, 4.216, -15.633], [-11.428, 11.816, -15.44], [-6.355, 11.72, -15.337], [0.255, 6.521, -15.087], [-13.884, 9.36, -15.276], [-8.905, 9.192, -15.236], [-4.577, 7.348, -14.981], [-2.156, 6.945, -13.316], [-7.192, 7.132, -13.567], [-8.452, 11.609, -13.297], [-1.754, 2.054, -13.526], [1.261, 2.216, -12.782], [-6.904, 4.704, -11.552], [-11.554, 9.15, -11.479], [-2.314, 4.569, -11.554], [-6.884, 9.4, -11.544], [2.329, 4.589, -11.353], [-4.597, 9.281, -9.877], [-9.143, 9.266, -9.865], [-0.06, 4.692, -9.804], [-4.609, 4.669, -9.863], [-9.182, 13.849, -9.759], [-4.628, 6.975, -8.218], [-0.017, 2.323, -8.21], [-9.254, 6.952, -8.214], [-0.013, 7.005, -8.19], [-9.272, 11.539, -8.153], [-6.927, 11.597, -6.558], [-2.331, 6.962, -6.551], [-6.948, 6.96, -6.563], [2.293, 2.32, -6.558], [-2.322, 2.316, -6.557], [-11.598, 9.278, -4.92], [-2.32, 9.278, -4.92], [-6.959, 9.278, -4.92], [2.32, 4.639, -4.92], [-2.32, 4.639, -4.92], [-4.639, 9.278, -3.28], [0.0, 4.639, -3.28], [-4.639, 4.639, -3.28], [-9.278, 9.278, -3.28], [0.0, 0.0, -3.28], [-9.278, 6.959, -1.64], [0.0, 6.959, -1.64], [-4.639, 6.959, -1.64], [-9.278, 11.598, -1.64], [0.0, 2.32, -1.64], [-2.32, 6.959, 0.0], [2.32, 2.32, 0.0], [-2.32, 2.32, 0.0], [-6.959, 6.959, 0.0], [-6.959, 11.598, 0.0], [-2.32, 9.278, 1.64], [2.32, 4.639, 1.64], [-2.32, 4.639, 1.64], [-6.959, 9.278, 1.64], [-11.598, 9.278, 1.64], [0.0, 4.639, 3.28], [-9.278, 9.278, 3.28], [0.0, 0.0, 3.28], [-4.639, 4.639, 3.28], [-4.639, 9.278, 3.28], [0.0, 6.959, 4.92], [-9.278, 11.598, 4.92], [0.0, 2.32, 4.92], [-4.639, 6.959, 4.92], [-9.278, 6.959, 4.92], [2.315, 2.329, 6.577], [-6.951, 6.953, 6.561], [-6.96, 11.631, 6.554], [-2.308, 2.331, 6.54], [-2.329, 6.988, 6.546], [-6.964, 9.298, 8.169], [-11.616, 9.285, 8.228], [2.266, 4.68, 8.188], [-2.311, 4.658, 8.152], [-2.31, 9.279, 8.206], [-9.348, 13.886, 9.823], [-9.262, 9.316, 9.83], [-4.663, 9.381, 9.811], [-0.052, 4.848, 9.854], [-4.599, 4.465, 9.8], [-9.214, 11.61, 11.495], [-0.106, 2.439, 11.362], [-4.532, 6.921, 11.307], [-9.238, 6.996, 11.555], [0.161, 7.012, 11.685], [-6.822, 6.215, 12.994], [-11.67, 11.569, 13.106], [-2.224, 7.812, 13.169], [-1.126, 4.006, 13.86], [-13.022, 9.149, 14.282], [-6.351, 9.665, 13.488], [-10.747, 9.71, 15.997], [1.372, 4.22, 15.408], [-1.225, 1.653, 15.533], [-2.918, 5.958, 15.501], [-6.947, 7.604, 15.693], [-5.032, 3.787, 15.65], [-8.282, 11.059, 15.211], [-4.516, 10.109, 15.764], [-11.19, 12.074, 17.696], [-13.564, 9.608, 17.701], [1.124, 6.802, 17.634], [-3.005, 8.296, 17.514], [-7.096, 10.354, 17.792], [-1.146, 4.528, 17.55], [-5.392, 6.072, 17.684], [-9.385, 7.846, 17.743], [-1.418, 6.904, 19.728], [-3.685, 4.587, 19.771], [-7.719, 6.37, 19.798], [-11.806, 8.18, 19.77], [2.6, 5.277, 19.801], [-5.406, 8.81, 19.778], [-9.588, 10.494, 19.85], [0.329, 2.918, 19.687], [-9.639, 12.949, 21.811], [-12.152, 10.726, 21.926], [-2.201, 2.998, 21.871], [-6.346, 4.574, 21.865], [-5.789, 11.22, 21.886], [0.116, 5.314, 21.825], [-3.929, 6.952, 21.702], [-7.987, 8.793, 21.726], [-4.658, 3.387, 24.026], [-2.601, 5.553, 23.979], [-6.223, 7.36, 23.907], [-10.272, 9.216, 23.922], [-0.795, 1.476, 24.102], [-4.073, 9.814, 23.954], [-8.042, 11.387, 23.948], [1.813, 3.825, 23.978]]}}, {"contact_face": "(310)", "contact_strains_percent": [-0.3, -2.9], "area_angstrom2": 86.1, "formula": "Cd28Sn43Te32", "electron_barrier_eV": 0.45, "hole_barrier_eV": 0.79, "interface_energy_J_per_m2": 0.48, "rough_electron_barriers_at_the_semiconductors_upper_and_lower_faces_from_the_field_in_its_middle_eV": [0.35, 0.55], "k_mesh": [4, 4, 1], "largest_force_eV_per_angstrom": 0.062, "relaxation_settled": true, "thickest_mixed_layer_angstrom": 0.0, "contact_atoms": 43, "contact_atoms_over_3.6_angstrom_from_the_semiconductors": 37, "structure_from_the_learned_potential": {"lattice_angstrom": [[-9.278, 0.0, 0.0], [-4.639, -9.278, 0.0], [-6.341, -3.596, 39.733]], "species": ["Sn", "Sn", "Sn", "Sn", "Sn", "Sn", "Sn", "Sn", "Sn", "Sn", "Sn", "Sn", "Sn", "Te", "Te", "Te", "Te", "Cd", "Cd", "Cd", "Cd", "Te", "Te", "Te", "Te", "Cd", "Cd", "Cd", "Cd", "Te", "Te", "Te", "Te", "Cd", "Cd", "Cd", "Cd", "Te", "Te", "Te", "Te", "Cd", "Cd", "Cd", "Cd", "Te", "Te", "Te", "Te", "Cd", "Cd", "Cd", "Cd", "Te", "Te", "Te", "Te", "Cd", "Cd", "Cd", "Cd", "Te", "Te", "Te", "Te", "Cd", "Cd", "Cd", "Cd", "Te", "Te", "Te", "Te", "Sn", "Sn", "Sn", "Sn", "Sn", "Sn", "Sn", "Sn", "Sn", "Sn", "Sn", "Sn", "Sn", "Sn", "Sn", "Sn", "Sn", "Sn", "Sn", "Sn", "Sn", "Sn", "Sn", "Sn", "Sn", "Sn", "Sn", "Sn", "Sn", "Sn"], "cartesian_positions_angstrom": [[-12.025, -7.727, -16.891], [-8.873, -7.786, -16.749], [-5.864, -7.754, -17.029], [-1.03, -1.026, -15.371], [-7.067, -1.197, -15.74], [-4.003, -1.401, -16.098], [-7.302, -4.316, -15.244], [-10.445, -4.07, -15.07], [-4.22, -4.153, -15.049], [-9.137, -6.628, -14.12], [-8.339, -2.132, -13.106], [-6.306, -6.878, -13.069], [-12.071, -6.841, -13.212], [-6.998, 0.065, -11.456], [-2.25, -0.092, -11.613], [-6.878, -4.55, -11.38], [-2.323, -4.515, -11.514], [-9.142, -9.252, -9.925], [-9.301, -4.744, -9.86], [-14.002, -9.261, -9.788], [-4.537, -4.602, -9.746], [-9.266, -2.362, -8.232], [-4.619, -2.243, -8.19], [-9.286, -7.009, -8.188], [-4.643, -6.948, -8.162], [-6.96, -2.316, -6.57], [-2.286, -2.317, -6.564], [-6.97, -6.957, -6.547], [-11.599, -6.965, -6.543], [-6.959, 0.0, -4.92], [-2.32, 0.0, -4.92], [-6.959, -4.639, -4.92], [-11.598, -4.639, -4.92], [-4.639, -4.639, -3.28], [-9.278, -4.639, -3.28], [0.0, 0.0, -3.28], [-4.639, 0.0, -3.28], [-4.639, -2.32, -1.64], [-9.278, -2.32, -1.64], [-4.639, -6.959, -1.64], [-9.278, -6.959, -1.64], [-11.598, -6.959, 0.0], [-6.959, -6.959, 0.0], [-6.959, -2.32, 0.0], [-2.32, -2.32, 0.0], [-11.598, -4.639, 1.64], [-6.959, -4.639, 1.64], [-6.959, 0.0, 1.64], [-2.32, 0.0, 1.64], [-9.278, -9.278, 3.28], [-4.639, -9.278, 3.28], [-4.639, -4.639, 3.28], [-9.278, -4.639, 3.28], [-9.278, -6.959, 4.92], [-4.639, -6.959, 4.92], [-4.639, -2.32, 4.92], [-9.278, -2.32, 4.92], [-2.319, -2.342, 6.568], [-6.954, -2.338, 6.535], [-11.598, -6.885, 6.538], [-6.956, -6.965, 6.546], [-6.946, 0.025, 8.1], [-6.977, -9.277, 8.189], [-6.97, -4.643, 8.204], [-2.32, -4.636, 8.279], [-4.599, -9.22, 9.726], [-9.325, -9.13, 9.779], [-9.235, -4.741, 9.898], [-4.691, -4.73, 9.88], [-9.344, -2.28, 11.393], [-4.816, -2.241, 11.387], [-4.447, -7.028, 11.524], [-9.294, -6.99, 11.652], [-6.839, -8.054, 12.736], [-2.507, -1.791, 13.17], [-7.095, -2.264, 13.477], [-2.593, -4.749, 14.12], [-5.494, -4.44, 14.874], [-8.892, -4.654, 14.531], [-6.038, -7.268, 15.438], [-9.057, -7.303, 15.773], [-12.267, -7.274, 15.71], [-7.36, -0.848, 16.383], [-4.334, -1.013, 16.024], [-1.192, -0.894, 16.374], [-10.757, -3.831, 16.878], [-4.425, -3.644, 17.558], [-7.663, -3.711, 17.25], [-4.292, -6.499, 18.342], [-7.33, -6.546, 18.261], [-10.485, -6.47, 18.342], [-7.606, -9.472, 18.845], [-10.629, -9.386, 19.104], [-13.765, -9.365, 19.081], [-5.818, -2.918, 20.194], [-8.897, -2.902, 19.986], [-2.677, -2.791, 20.319], [-9.04, -5.691, 20.97], [-2.993, -5.694, 21.038], [-6.05, -5.53, 21.684], [-11.939, -8.522, 21.936], [-5.848, -8.506, 21.808], [-8.899, -8.491, 22.044]]}, "structure_relaxed_in_r2scan": {"lattice_angstrom": [[-9.278, 0.0, 0.0], [-4.639, -9.278, 0.0], [-6.457, -3.645, 39.759]], "species": ["Sn", "Sn", "Sn", "Sn", "Sn", "Sn", "Sn", "Sn", "Sn", "Sn", "Sn", "Sn", "Sn", "Te", "Te", "Te", "Te", "Cd", "Cd", "Cd", "Cd", "Te", "Te", "Te", "Te", "Cd", "Cd", "Cd", "Cd", "Te", "Te", "Te", "Te", "Cd", "Cd", "Cd", "Cd", "Te", "Te", "Te", "Te", "Cd", "Cd", "Cd", "Cd", "Te", "Te", "Te", "Te", "Cd", "Cd", "Cd", "Cd", "Te", "Te", "Te", "Te", "Cd", "Cd", "Cd", "Cd", "Te", "Te", "Te", "Te", "Cd", "Cd", "Cd", "Cd", "Te", "Te", "Te", "Te", "Sn", "Sn", "Sn", "Sn", "Sn", "Sn", "Sn", "Sn", "Sn", "Sn", "Sn", "Sn", "Sn", "Sn", "Sn", "Sn", "Sn", "Sn", "Sn", "Sn", "Sn", "Sn", "Sn", "Sn", "Sn", "Sn", "Sn", "Sn", "Sn", "Sn"], "cartesian_positions_angstrom": [[-12.019, -7.708, -16.874], [-8.821, -7.695, -16.661], [-5.843, -7.711, -16.997], [-0.984, -1.076, -15.543], [-7.028, -1.214, -15.739], [-3.99, -1.376, -16.142], [-7.236, -4.28, -15.211], [-10.343, -4.109, -15.086], [-4.162, -4.158, -15.13], [-9.321, -6.728, -13.981], [-8.474, -2.064, -13.059], [-6.389, -6.864, -13.128], [-12.238, -6.87, -13.168], [-6.99, 0.063, -11.438], [-2.223, -0.104, -11.644], [-6.909, -4.552, -11.392], [-2.361, -4.534, -11.515], [-9.107, -9.266, -9.929], [-9.328, -4.761, -9.88], [-13.993, -9.266, -9.797], [-4.568, -4.604, -9.761], [-9.283, -2.374, -8.243], [-4.63, -2.253, -8.192], [-9.283, -7.016, -8.194], [-4.65, -6.953, -8.167], [-6.978, -2.315, -6.582], [-2.298, -2.317, -6.572], [-6.97, -6.956, -6.552], [-11.603, -6.966, -6.556], [-6.959, 0.0, -4.92], [-2.32, 0.0, -4.92], [-6.959, -4.639, -4.92], [-11.598, -4.639, -4.92], [-4.639, -4.639, -3.28], [-9.278, -4.639, -3.28], [0.0, 0.0, -3.28], [-4.639, 0.0, -3.28], [-4.639, -2.32, -1.64], [-9.278, -2.32, -1.64], [-4.639, -6.959, -1.64], [-9.278, -6.959, -1.64], [-11.598, -6.959, 0.0], [-6.959, -6.959, 0.0], [-6.959, -2.32, 0.0], [-2.32, -2.32, 0.0], [-11.598, -4.639, 1.64], [-6.959, -4.639, 1.64], [-6.959, 0.0, 1.64], [-2.32, 0.0, 1.64], [-9.278, -9.278, 3.28], [-4.639, -9.278, 3.28], [-4.639, -4.639, 3.28], [-9.278, -4.639, 3.28], [-9.278, -6.959, 4.92], [-4.639, -6.959, 4.92], [-4.639, -2.32, 4.92], [-9.278, -2.32, 4.92], [-2.32, -2.353, 6.572], [-6.958, -2.344, 6.541], [-11.6, -6.889, 6.54], [-6.96, -6.961, 6.544], [-6.946, 0.023, 8.098], [-6.967, -9.278, 8.17], [-6.983, -4.65, 8.205], [-2.33, -4.647, 8.276], [-4.595, -9.18, 9.724], [-9.312, -9.144, 9.758], [-9.251, -4.751, 9.904], [-4.702, -4.732, 9.88], [-9.359, -2.26, 11.346], [-4.825, -2.24, 11.372], [-4.486, -7.018, 11.543], [-9.352, -7.019, 11.633], [-6.899, -8.053, 12.726], [-2.503, -1.834, 13.11], [-7.143, -2.354, 13.536], [-2.515, -4.726, 14.128], [-5.35, -4.322, 14.971], [-8.874, -4.644, 14.616], [-5.981, -7.218, 15.394], [-9.132, -7.365, 15.714], [-12.238, -7.232, 15.697], [-7.368, -0.86, 16.243], [-4.293, -1.076, 16.042], [-1.195, -0.837, 16.514], [-10.744, -3.817, 16.913], [-4.351, -3.626, 17.73], [-7.654, -3.682, 17.328], [-4.227, -6.517, 18.33], [-7.258, -6.572, 18.084], [-10.384, -6.453, 18.353], [-7.579, -9.4, 19.014], [-10.61, -9.36, 19.092], [-13.699, -9.347, 19.16], [-5.828, -2.911, 20.256], [-8.908, -2.935, 20.034], [-2.661, -2.763, 20.446], [-9.018, -5.746, 20.975], [-2.99, -5.682, 21.074], [-6.052, -5.569, 21.626], [-11.954, -8.563, 21.887], [-5.873, -8.556, 21.816], [-8.92, -8.534, 22.034]]}}, {"contact_face": "(100)", "contact_strains_percent": [0.6, -4.9], "area_angstrom2": 107.6, "formula": "Cd35Sn61Te40", "electron_barrier_eV": 0.36, "hole_barrier_eV": 0.88, "interface_energy_J_per_m2": 0.53, "rough_electron_barriers_at_the_semiconductors_upper_and_lower_faces_from_the_field_in_its_middle_eV": [0.18, 0.54], "k_mesh": [4, 2, 1], "largest_force_eV_per_angstrom": 0.042, "relaxation_settled": true, "thickest_mixed_layer_angstrom": 0.0, "contact_atoms": 61, "contact_atoms_over_3.6_angstrom_from_the_semiconductors": 52, "structure_from_the_learned_potential": {"lattice_angstrom": [[4.639, 4.639, 0.0], [-13.917, 9.278, 0.0], [1.357, 0.624, 41.467]], "species": ["Sn", "Sn", "Sn", "Sn", "Sn", "Sn", "Sn", "Sn", "Sn", "Sn", "Sn", "Sn", "Te", "Te", "Te", "Te", "Te", "Cd", "Cd", "Cd", "Cd", "Cd", "Te", "Te", "Te", "Te", "Te", "Cd", "Cd", "Cd", "Cd", "Cd", "Te", "Te", "Te", "Te", "Te", "Cd", "Cd", "Cd", "Cd", "Cd", "Te", "Te", "Te", "Te", "Te", "Cd", "Cd", "Cd", "Cd", "Cd", "Te", "Te", "Te", "Te", "Te", "Cd", "Cd", "Cd", "Cd", "Cd", "Te", "Te", "Te", "Te", "Te", "Cd", "Cd", "Cd", "Cd", "Cd", "Te", "Te", "Te", "Te", "Te", "Cd", "Cd", "Cd", "Cd", "Cd", "Te", "Te", "Te", "Te", "Te", "Sn", "Sn", "Sn", "Sn", "Sn", "Sn", "Sn", "Sn", "Sn", "Sn", "Sn", "Sn", "Sn", "Sn", "Sn", "Sn", "Sn", "Sn", "Sn", "Sn", "Sn", "Sn", "Sn", "Sn", "Sn", "Sn", "Sn", "Sn", "Sn", "Sn", "Sn", "Sn", "Sn", "Sn", "Sn", "Sn", "Sn", "Sn", "Sn", "Sn", "Sn", "Sn", "Sn", "Sn", "Sn", "Sn", "Sn", "Sn", "Sn"], "cartesian_positions_angstrom": [[-3.936, 9.209, -15.074], [-1.13, 8.27, -14.632], [-9.605, 7.3, -14.49], [0.183, 1.666, -14.666], [-2.587, 2.636, -14.848], [-7.469, 10.224, -14.709], [0.469, 4.804, -14.803], [-9.363, 12.564, -14.989], [-5.04, 6.548, -14.791], [-2.332, 5.475, -13.967], [2.492, 2.264, -13.05], [-7.161, 6.995, -12.882], [-11.494, 9.097, -11.555], [-6.966, 9.46, -11.457], [2.336, 4.673, -11.542], [-2.372, 9.193, -11.421], [-2.323, 4.24, -11.396], [-13.849, 9.294, -9.924], [-9.304, 9.324, -9.791], [-4.639, 4.694, -9.841], [0.042, 4.63, -9.858], [-4.668, 9.299, -9.749], [-9.266, 11.65, -8.199], [-9.278, 6.998, -8.165], [0.01, 2.299, -8.218], [0.012, 6.962, -8.225], [-4.63, 6.966, -8.164], [-6.969, 11.6, -6.541], [-2.274, 6.954, -6.554], [-6.952, 6.955, -6.539], [2.318, 2.321, -6.565], [-2.31, 2.315, -6.57], [-11.598, 9.278, -4.92], [-2.32, 9.278, -4.92], [-6.959, 9.278, -4.92], [2.32, 4.639, -4.92], [-2.32, 4.639, -4.92], [-4.639, 9.278, -3.28], [0.0, 4.639, -3.28], [-4.639, 4.639, -3.28], [-9.278, 9.278, -3.28], [0.0, 0.0, -3.28], [-9.278, 6.959, -1.64], [0.0, 6.959, -1.64], [-4.639, 6.959, -1.64], [-9.278, 11.598, -1.64], [0.0, 2.32, -1.64], [-2.32, 6.959, 0.0], [2.32, 2.32, 0.0], [-2.32, 2.32, 0.0], [-6.959, 6.959, 0.0], [-6.959, 11.598, 0.0], [-2.32, 9.278, 1.64], [2.32, 4.639, 1.64], [-2.32, 4.639, 1.64], [-6.959, 9.278, 1.64], [-11.598, 9.278, 1.64], [0.0, 4.639, 3.28], [-9.278, 9.278, 3.28], [0.0, 0.0, 3.28], [-4.639, 4.639, 3.28], [-4.639, 9.278, 3.28], [0.0, 6.959, 4.92], [-9.278, 11.598, 4.92], [0.0, 2.32, 4.92], [-4.639, 6.959, 4.92], [-9.278, 6.959, 4.92], [2.316, 2.343, 6.546], [-6.965, 6.867, 6.52], [-6.951, 11.697, 6.526], [-2.316, 2.294, 6.562], [-2.313, 6.941, 6.546], [-7.001, 9.281, 8.028], [-11.601, 9.325, 8.231], [-2.294, 4.629, 8.222], [2.327, 4.629, 8.244], [-6.95, 4.603, 8.244], [-4.76, 9.207, 9.682], [-9.193, 9.5, 9.752], [0.013, 4.572, 9.886], [-4.58, 4.606, 9.855], [-9.27, 13.85, 9.89], [-9.395, 7.0, 11.164], [-0.106, 6.939, 11.506], [-4.909, 6.99, 11.484], [0.15, 2.252, 11.558], [-9.314, 11.593, 11.635], [-7.361, 6.034, 13.08], [-2.3, 2.159, 13.03], [-6.877, 12.053, 13.208], [-3.641, 7.903, 14.001], [-0.833, 6.836, 14.74], [-5.723, 9.893, 14.798], [-8.009, 8.165, 14.922], [-10.52, 9.703, 14.863], [1.78, 4.647, 14.893], [0.666, 1.904, 15.021], [-2.195, 4.254, 15.043], [-9.45, 12.568, 15.24], [-5.068, 5.339, 15.305], [-7.068, 4.692, 17.563], [-3.834, 4.13, 17.883], [-5.535, 10.369, 17.674], [-8.595, 10.835, 17.861], [2.272, 2.563, 17.823], [-0.871, 3.156, 17.606], [-4.72, 7.297, 17.706], [-1.54, 6.355, 17.8], [-7.801, 7.728, 17.787], [-10.953, 8.723, 17.696], [-0.015, 0.13, 17.919], [1.473, 5.636, 17.675], [-7.703, 7.928, 20.834], [-4.559, 7.126, 20.693], [-10.768, 8.651, 20.752], [0.024, 0.157, 20.926], [1.598, 5.534, 20.805], [-1.482, 6.387, 20.763], [-5.56, 10.209, 20.801], [-7.081, 4.902, 20.598], [-8.647, 11.059, 20.843], [2.142, 2.454, 20.873], [-0.943, 3.297, 20.76], [-4.016, 4.052, 20.912], [-8.45, 11.007, 23.842], [-5.289, 10.211, 23.82], [2.382, 2.409, 23.959], [-0.717, 3.222, 23.725], [-3.763, 4.005, 23.896], [-6.821, 4.844, 23.547], [-10.893, 8.675, 23.733], [-7.818, 8.006, 23.99], [-0.277, 0.126, 23.967], [1.26, 5.576, 23.783], [-1.71, 6.428, 23.705], [-4.757, 7.172, 23.79]]}, "structure_relaxed_in_r2scan": {"lattice_angstrom": [[4.639, 4.639, 0.0], [-13.917, 9.278, 0.0], [1.336, 0.443, 41.653]], "species": ["Sn", "Sn", "Sn", "Sn", "Sn", "Sn", "Sn", "Sn", "Sn", "Sn", "Sn", "Sn", "Te", "Te", "Te", "Te", "Te", "Cd", "Cd", "Cd", "Cd", "Cd", "Te", "Te", "Te", "Te", "Te", "Cd", "Cd", "Cd", "Cd", "Cd", "Te", "Te", "Te", "Te", "Te", "Cd", "Cd", "Cd", "Cd", "Cd", "Te", "Te", "Te", "Te", "Te", "Cd", "Cd", "Cd", "Cd", "Cd", "Te", "Te", "Te", "Te", "Te", "Cd", "Cd", "Cd", "Cd", "Cd", "Te", "Te", "Te", "Te", "Te", "Cd", "Cd", "Cd", "Cd", "Cd", "Te", "Te", "Te", "Te", "Te", "Cd", "Cd", "Cd", "Cd", "Cd", "Te", "Te", "Te", "Te", "Te", "Sn", "Sn", "Sn", "Sn", "Sn", "Sn", "Sn", "Sn", "Sn", "Sn", "Sn", "Sn", "Sn", "Sn", "Sn", "Sn", "Sn", "Sn", "Sn", "Sn", "Sn", "Sn", "Sn", "Sn", "Sn", "Sn", "Sn", "Sn", "Sn", "Sn", "Sn", "Sn", "Sn", "Sn", "Sn", "Sn", "Sn", "Sn", "Sn", "Sn", "Sn", "Sn", "Sn", "Sn", "Sn", "Sn", "Sn", "Sn", "Sn"], "cartesian_positions_angstrom": [[-3.843, 9.25, -15.127], [-1.056, 8.236, -14.758], [-9.598, 7.404, -14.478], [0.2, 1.539, -14.657], [-2.52, 2.604, -14.865], [-7.265, 10.062, -14.643], [0.369, 4.771, -14.891], [-9.234, 12.333, -14.996], [-5.009, 6.576, -14.735], [-2.369, 5.468, -13.932], [2.527, 2.258, -13.073], [-7.174, 6.954, -12.871], [-11.526, 9.097, -11.558], [-6.961, 9.442, -11.448], [2.316, 4.685, -11.577], [-2.373, 9.12, -11.431], [-2.342, 4.229, -11.372], [-13.885, 9.31, -9.945], [-9.337, 9.337, -9.814], [-4.668, 4.716, -9.838], [0.047, 4.648, -9.876], [-4.642, 9.304, -9.762], [-9.279, 11.659, -8.207], [-9.286, 7.004, -8.175], [0.003, 2.313, -8.224], [0.003, 6.971, -8.223], [-4.647, 6.977, -8.152], [-6.979, 11.598, -6.559], [-2.286, 6.952, -6.564], [-6.975, 6.957, -6.545], [2.31, 2.32, -6.577], [-2.317, 2.316, -6.582], [-11.598, 9.278, -4.92], [-2.32, 9.278, -4.92], [-6.959, 9.278, -4.92], [2.32, 4.639, -4.92], [-2.32, 4.639, -4.92], [-4.639, 9.278, -3.28], [0.0, 4.639, -3.28], [-4.639, 4.639, -3.28], [-9.278, 9.278, -3.28], [0.0, 0.0, -3.28], [-9.278, 6.959, -1.64], [0.0, 6.959, -1.64], [-4.639, 6.959, -1.64], [-9.278, 11.598, -1.64], [0.0, 2.32, -1.64], [-2.32, 6.959, 0.0], [2.32, 2.32, 0.0], [-2.32, 2.32, 0.0], [-6.959, 6.959, 0.0], [-6.959, 11.598, 0.0], [-2.32, 9.278, 1.64], [2.32, 4.639, 1.64], [-2.32, 4.639, 1.64], [-6.959, 9.278, 1.64], [-11.598, 9.278, 1.64], [0.0, 4.639, 3.28], [-9.278, 9.278, 3.28], [0.0, 0.0, 3.28], [-4.639, 4.639, 3.28], [-4.639, 9.278, 3.28], [0.0, 6.959, 4.92], [-9.278, 11.598, 4.92], [0.0, 2.32, 4.92], [-4.639, 6.959, 4.92], [-9.278, 6.959, 4.92], [2.316, 2.354, 6.56], [-6.968, 6.892, 6.534], [-6.952, 11.706, 6.528], [-2.317, 2.319, 6.568], [-2.315, 6.964, 6.554], [-6.975, 9.304, 8.031], [-11.541, 9.333, 8.219], [-2.27, 4.65, 8.222], [2.39, 4.655, 8.232], [-6.917, 4.621, 8.235], [-4.723, 9.262, 9.682], [-9.151, 9.546, 9.786], [0.06, 4.57, 9.859], [-4.559, 4.678, 9.872], [-9.203, 13.9, 9.897], [-9.29, 7.03, 11.181], [-0.0, 6.97, 11.477], [-5.008, 7.033, 11.446], [0.349, 2.298, 11.525], [-9.262, 11.649, 11.656], [-7.38, 5.966, 13.239], [-2.127, 2.267, 12.959], [-6.786, 11.991, 13.143], [-3.672, 7.78, 13.914], [-0.756, 6.88, 14.521], [-5.727, 9.856, 14.792], [-8.074, 8.177, 14.972], [-10.55, 9.742, 14.647], [1.702, 4.831, 14.831], [0.836, 2.005, 15.212], [-2.192, 4.368, 14.986], [-9.458, 12.991, 15.206], [-5.027, 5.291, 15.334], [-7.182, 4.754, 17.615], [-3.986, 3.991, 17.96], [-5.616, 10.293, 17.698], [-8.698, 10.925, 17.916], [2.158, 2.437, 17.989], [-1.017, 3.24, 17.62], [-4.79, 7.223, 17.8], [-1.624, 6.375, 17.824], [-7.922, 7.804, 17.898], [-10.996, 8.678, 17.526], [-0.131, 0.104, 18.064], [1.402, 5.526, 17.734], [-7.862, 7.852, 20.999], [-4.745, 7.149, 20.776], [-10.959, 8.595, 20.722], [-0.11, 0.04, 21.066], [1.438, 5.524, 20.833], [-1.7, 6.289, 20.791], [-5.549, 10.181, 20.938], [-7.002, 4.827, 20.663], [-8.668, 10.864, 20.924], [2.128, 2.393, 21.003], [-0.907, 3.178, 20.847], [-4.028, 3.962, 20.962], [-8.608, 10.958, 23.994], [-5.481, 10.161, 23.945], [2.194, 2.33, 24.123], [-0.96, 3.213, 23.851], [-4.006, 3.932, 23.932], [-7.107, 4.745, 23.633], [-10.87, 8.617, 23.767], [-7.778, 7.949, 24.208], [-0.17, 0.029, 24.161], [1.337, 5.446, 23.852], [-1.689, 6.276, 23.745], [-4.706, 7.033, 23.985]]}}], "notes_on_the_results": {"notes": ["in cells 1, 2 and 3 the two interfaces together are rich in the semiconductor's anions, as the search could choose among a face's endings and add atoms; a real contact with fewer to draw on could have another barrier", "the search could add or remove atoms at the chemical potentials given, as if from a reservoir, and the interface energy includes what that gained; had the two crystals been their only source, with pure elements left over, the same cells would give 0.71 J/m², or less if those elements reacted in turn", "in cell 1 the thin contact has sheared, changed its structure or lost its order, as most atoms in its middle have left its crystal's sites, and the interface energy includes what that gained", "the calculated gap is 0.2 to 0.4 eV narrower than the measured one"]}, "run_times": ["structure search with the learned potential PET-MAD, 3 runs (103 to 136 atoms): 376 to 521 s each on 16 vCPUs (AMD EPYC, Intel Xeon).", "r²SCAN relaxation in our DFT code, 3 runs (103 to 136 atoms): 258 to 547 s each on 16 vCPUs (AMD EPYC, Intel Xeon).", "r²SCAN single point in our DFT code (134 atoms): 311 s on 60 vCPUs (AMD EPYC).", "r²SCAN single point in our DFT code (103 atoms): 209 s on 16 vCPUs (AMD EPYC).", "r²SCAN single point in our DFT code (136 atoms): 133 s on 60 vCPUs (AMD EPYC)."]}